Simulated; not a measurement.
{"material": "amorphous SiO₂/largely crystalline HfO₂ with an oxide layer of 50% Tc and 50% Y, at 3.6×10¹⁴ cations/cm²", "family": "thinner and thicker dipole layers between amorphous silica and largely crystalline hafnia", "design": {"dopant": "Tc", "codopant": "Y", "share": 50, "cations": 4}, "added_cations_1e14_per_cm2": {"Tc": 1.81, "Y": 1.81}, "method": "Learned potentials made this structure. NEP89 quenched the two films, and PET-MAD relaxed them, and then, with every mass set to 25 u, melted the middle of the stack at 5000 K, held it at 3200 K for 4.5 ps, cooled it to 1400 K in 9 ps and then to 100 K, and relaxed it. r²SCAN at 500 eV (PAW, Γ point, dipole correction) then relaxed it for up to 12 steps, towards 0.12 eV/Å. Atoms tagged 0 stayed where the potentials put them, and those tagged 2 moved as one body. The undoped stacks' and crystalline oxides' values were calculated beforehand in the DFT code, with the same PAW files. A threshold shift is the vacuum step of a blank, which is the same stack with a layer of HfO₂, less this stack's. In trials with Tc alone, at eight cations a cell, no chain of bonds joined the silica to the hafnia in 8 of 11 cells. The shift of such a cell is that of two separate faces with the oxide between them, and not of a bonded gate stack. The blank's layer has as many cations as this one. What HSE06 adds to the blank is taken from a blank with eight. No cell was tested for whether bonds still join the silica to the hafnia.", "check_against_measurements": "At this dose the method failed its check. With La, Al and Y, mean shifts from the blank were 0.165 V off, where predicting no shift gives 0.166, though the three came out in the measured order. From the stack with no layer, which wasn't the check's zero, they were 0.05 V off. The measured values were interpolated or scaled from other doses, and the other elements and quantities are unchecked at this one. No measured shift was compared for Tc. Measured with Y alone, in other stacks: −0.14 V for 0.1 nm of its oxide, and −0.22 V for 0.7 nm (Zheng et al., IEEE Transactions on Electron Devices, 2022).", "limits": "There is no silicon channel, gate metal or fixed charge, and the layer was put at the interface by hand. The potentials have no explicit long-range electrostatics. PET-MAD's energies favour large dipoles more than r²SCAN's do, so it probably exaggerates differences between layers. The slab's free faces can set its gap. The melt's height is fixed by an assumed volume for each oxide, which the added thickness mostly repeats.", "note": "This is one small glass. Its step scatters from glass to glass by 0.6 to 1.2 V, depending on the layer, so only the mean of many is a prediction. A state's shares are as the DFT code divides it among the atoms, and another division would give other shares.", "zero_of_the_shifts": "The blank only adds HfO₂ to HfO₂, which should shift nothing, yet its vacuum step lies 0.21 ± 0.05 V from that of the stack with no layer, for an unknown cause. So the zero of these shifts is unsure by about that much, and those from the blank were mostly more negative than the measured ones.", "threshold_shift_of_all_cells_V": {"mean": -0.266, "standard_error": 0.083, "cells": 114, "mean_from_the_stack_with_no_layer": -0.044}, "r2SCAN": {"vacuum_step_hafnia_less_silica_eV": -0.925, "slab_gap_eV": 1.046, "highest_filled_state_shares": {"Si": 0.0, "O": 0.95, "Hf": 0.05, "Tc": 0.0, "Y": 0.0}, "lowest_empty_state_shares": {"Si": 0.01, "O": 0.5, "Hf": 0.01, "Tc": 0.48, "Y": 0.0}, "threshold_shift_V": -0.421, "largest_force_left_eV_per_angstrom": 0.077, "dopants": {"Tc": {"effective_coordination_number": 3.9, "oxygen_bond_angstrom": 1.717, "share_of_its_oxygens_on_Si": 0.12, "share_of_its_oxygens_on_Hf": 0.25}, "Y": {"effective_coordination_number": 5.12, "oxygen_bond_angstrom": 2.279, "share_of_its_oxygens_on_Si": 0.44, "share_of_its_oxygens_on_Hf": 0.44}}, "Si_O_Si_bridges": 44, "oxygens_on_one_Si": 8, "O_O_bonds": 0}, "structure_from_the_learned_potentials": {"cell_angstrom": [10.5, 10.5, 29.0], "elements": "Si O Si O O Si Si O Si O O O O Si O Si O O O O Si O Si O O Si Si Si O O O O Si O O Si O O O Si O O O Si O Si O O O O O O O Si Si O O O O O O O Si Si Si O Si O O Si O O Hf Hf Hf Hf Hf O O O Hf Hf O Hf Hf O O O O O O Hf O O O O O O Hf Hf O Hf O O O O O O Hf O O O Hf O Hf O Hf Hf O O O O O Hf O Hf O O O O O Hf Hf O Hf Hf O O O O O O O O Tc O O O Y O O O O Tc Y O O O", "tags": "11110010100100000000010111100001010100101010001010110011000111111111001122212222211122112112121211111212111212122212112122121212122112212111212211111111111111", "positions_angstrom": [[7.241, 4.808, 9.256], [5.427, 2.273, 11.828], [0.437, 10.31, 12.494], [0.324, 5.999, 14.916], [0.617, 8.298, 5.941], [5.634, 7.336, 8.622], [5.653, 3.876, 11.657], [6.863, 6.361, 9.071], [9.455, 8.209, 11.443], [8.092, 10.269, 8.017], [0.619, 5.64, 6.077], [4.984, 8.041, 9.904], [3.835, 1.949, 5.451], [0.667, 4.243, 6.907], [4.625, 6.351, 7.796], [8.202, 0.136, 6.423], [4.425, 3.103, 7.692], [7.179, 9.641, 5.611], [0.771, 4.534, 8.505], [8.822, 2.155, 8.651], [4.677, 1.736, 8.53], [6.092, 4.083, 10.111], [8.435, 2.931, 7.284], [2.449, 8.858, 9.837], [4.072, 9.089, 14.066], [3.192, 5.882, 11.631], [4.116, 1.329, 11.413], [1.352, 7.004, 6.537], [7.817, 1.752, 6.3], [5.42, 7.312, 5.449], [9.778, 3.491, 6.584], [10.174, 8.487, 9.994], [3.579, 0.453, 6.094], [6.997, 0.234, 13.237], [2.006, 3.444, 6.474], [3.783, 8.7, 10.76], [9.753, 10.49, 5.942], [1.272, 7.04, 8.17], [3.46, 7.476, 11.85], [5.799, 8.831, 6.016], [4.271, 10.146, 11.36], [2.869, 7.014, 5.988], [3.068, 1.676, 12.546], [7.788, 0.97, 9.066], [6.238, 1.427, 8.854], [0.658, 9.84, 6.439], [8.634, 4.689, 10.068], [2.009, 0.063, 5.884], [0.379, 5.943, 10.582], [0.725, 9.852, 8.048], [7.886, 0.863, 10.657], [8.116, 9.074, 11.619], [3.978, 0.544, 7.672], [3.627, 3.347, 6.296], [9.516, 5.379, 11.218], [9.513, 0.602, 12.689], [5.976, 8.555, 7.608], [4.214, 4.76, 5.698], [7.401, 4.099, 7.808], [2.136, 5.397, 12.87], [9.732, 4.488, 12.536], [3.809, 1.8, 9.893], [7.035, 1.184, 14.587], [1.322, 5.836, 9.292], [8.082, 0.116, 12.067], [4.348, 4.818, 11.896], [0.943, 9.474, 9.648], [6.708, 4.506, 12.697], [4.566, 9.791, 5.533], [4.319, 6.324, 6.193], [1.213, 0.192, 13.849], [2.741, 5.679, 10.074], [6.844, 4.379, 22.019], [9.432, 2.626, 23.118], [4.181, 9.628, 23.11], [2.338, 4.409, 18.108], [9.434, 9.626, 23.115], [8.285, 0.879, 23.543], [5.435, 6.127, 21.534], [2.714, 6.128, 21.73], [1.598, 4.379, 22.021], [5.595, 6.248, 19.317], [9.252, 4.613, 19.096], [10.348, 2.648, 19.319], [9.431, 6.125, 23.117], [5.476, 4.382, 23.494], [1.166, 6.151, 17.853], [9.318, 0.868, 19.569], [0.225, 7.881, 23.484], [3.673, 5.754, 18.745], [6.711, 0.926, 19.905], [1.598, 7.879, 22.014], [0.909, 0.068, 10.91], [8.284, 4.379, 23.545], [4.31, 0.62, 19.112], [0.224, 4.374, 23.491], [8.06, 0.647, 15.752], [1.362, 1.01, 19.793], [2.608, 7.649, 18.279], [2.603, 1.061, 18.131], [1.909, 9.548, 18.129], [6.847, 7.874, 22.015], [4.449, 8.105, 18.81], [2.711, 2.631, 21.734], [3.244, 7.414, 16.223], [6.693, 2.536, 17.8], [3.746, 2.96, 18.362], [0.186, 2.621, 21.535], [5.444, 2.471, 19.384], [7.966, 6.125, 21.724], [6.677, 7.837, 19.976], [5.432, 2.637, 21.534], [6.848, 0.879, 22.016], [2.711, 9.629, 21.722], [0.07, 9.716, 19.224], [5.474, 0.88, 23.482], [8.065, 0.804, 17.846], [5.715, 9.591, 19.368], [8.285, 7.872, 23.543], [5.509, 1.464, 14.948], [7.96, 2.63, 21.729], [3.034, 7.882, 23.541], [9.54, 7.993, 19.137], [4.182, 2.63, 23.12], [1.469, 7.748, 19.938], [1.595, 0.878, 22.016], [1.226, 2.703, 17.846], [3.034, 0.877, 23.541], [2.524, 4.672, 15.757], [0.183, 9.63, 21.53], [5.475, 7.879, 23.486], [8.238, 4.28, 13.87], [7.842, 4.239, 17.605], [3.034, 4.382, 23.551], [4.183, 6.129, 23.12], [10.391, 6.283, 19.461], [5.434, 9.624, 21.527], [6.017, 7.807, 15.594], [9.983, 10.406, 17.373], [6.312, 4.316, 19.874], [0.19, 6.124, 21.537], [2.198, 1.093, 16.162], [0.225, 0.874, 23.489], [7.957, 9.626, 21.733], [4.499, 8.506, 15.629], [0.072, 8.694, 12.535], [1.311, 4.356, 19.858], [4.449, 9.919, 16.581], [10.492, 1.113, 15.628], [6.924, 9.718, 17.888], [8.299, 4.754, 15.765], [8.839, 6.751, 11.734], [9.234, 2.573, 17.536], [1.401, 4.822, 14.441], [3.469, 0.823, 14.448], [7.982, 2.436, 14.091], [0.61, 3.293, 14.524], [6.628, 5.805, 17.756]]}, "structure_after_r2SCAN": {"cell_angstrom": [10.5, 10.5, 29.0], "elements": "Si O Si O O Si Si O Si O O O O Si O Si O O O O Si O Si O O Si Si Si O O O O Si O O Si O O O Si O O O Si O Si O O O O O O O Si Si O O O O O O O Si Si Si O Si O O Si O O Hf Hf Hf Hf Hf O O O Hf Hf O Hf Hf O O O O O O Hf O O O O O O Hf Hf O Hf O O O O O O Hf O O O Hf O Hf O Hf Hf O O O O O Hf O Hf O O O O O Hf Hf O Hf Hf O O O O O O O O Tc O O O Y O O O O Tc Y O O O", "tags": "11110010100100000000010111100001010100101010001010110011000111111111001122212222211122112112121211111212111212122212112122121212122112212111212211111111111111", "positions_angstrom": [[7.215, 4.798, 9.254], [5.385, 2.268, 11.806], [0.347, 10.194, 12.434], [0.139, 5.829, 14.801], [0.617, 8.298, 5.941], [5.634, 7.336, 8.622], [5.609, 3.87, 11.637], [6.863, 6.361, 9.071], [9.375, 8.134, 11.331], [8.092, 10.269, 8.017], [0.619, 5.64, 6.077], [4.956, 8.042, 9.892], [3.835, 1.949, 5.451], [0.667, 4.243, 6.907], [4.625, 6.351, 7.796], [8.202, 0.136, 6.423], [4.425, 3.103, 7.692], [7.179, 9.641, 5.611], [0.771, 4.534, 8.505], [8.822, 2.155, 8.651], [4.677, 1.736, 8.53], [6.041, 4.092, 10.089], [8.435, 2.931, 7.284], [2.393, 8.833, 9.856], [3.95, 8.973, 13.858], [3.149, 5.845, 11.59], [4.065, 1.336, 11.387], [1.352, 7.004, 6.537], [7.817, 1.752, 6.3], [5.42, 7.312, 5.449], [9.778, 3.491, 6.584], [10.116, 8.419, 9.898], [3.579, 0.453, 6.094], [6.854, 0.103, 13.125], [2.006, 3.444, 6.474], [3.744, 8.681, 10.752], [9.753, 10.49, 5.942], [1.272, 7.04, 8.17], [3.415, 7.433, 11.814], [5.799, 8.831, 6.016], [4.21, 10.146, 11.332], [2.869, 7.014, 5.988], [2.99, 1.694, 12.488], [7.788, 0.97, 9.066], [6.238, 1.427, 8.854], [0.658, 9.84, 6.439], [8.611, 4.625, 10.055], [2.009, 0.063, 5.884], [0.36, 5.936, 10.568], [0.725, 9.852, 8.048], [7.907, 0.868, 10.653], [8.047, 9.02, 11.475], [3.978, 0.544, 7.672], [3.627, 3.347, 6.296], [9.499, 5.34, 11.18], [9.416, 0.445, 12.736], [5.976, 8.555, 7.608], [4.214, 4.76, 5.698], [7.401, 4.099, 7.808], [2.028, 5.334, 12.772], [9.757, 4.466, 12.508], [3.782, 1.81, 9.869], [6.896, 1.101, 14.44], [1.309, 5.835, 9.281], [8.002, 0.03, 12.019], [4.294, 4.789, 11.905], [0.887, 9.424, 9.62], [6.686, 4.524, 12.639], [4.566, 9.791, 5.533], [4.319, 6.324, 6.193], [1.174, 0.051, 13.745], [2.734, 5.649, 10.031], [6.694, 4.192, 21.776], [9.281, 2.438, 22.874], [4.03, 9.441, 22.867], [2.165, 4.222, 17.884], [9.283, 9.438, 22.872], [8.134, 0.692, 23.3], [5.284, 5.939, 21.291], [2.563, 5.941, 21.486], [1.447, 4.192, 21.778], [5.412, 6.072, 19.075], [9.09, 4.444, 18.936], [10.19, 2.47, 19.118], [9.28, 5.937, 22.873], [5.325, 4.194, 23.25], [1.003, 5.962, 17.599], [9.178, 0.67, 19.376], [0.074, 7.694, 23.24], [3.493, 5.581, 18.508], [6.572, 0.734, 19.649], [1.447, 7.692, 21.77], [0.772, 0.022, 10.862], [8.133, 4.192, 23.302], [4.17, 0.429, 18.888], [0.074, 4.187, 23.248], [7.928, 0.572, 15.585], [1.214, 0.833, 19.581], [2.452, 7.463, 18.015], [2.454, 0.886, 17.948], [1.764, 9.369, 17.906], [6.696, 7.686, 21.772], [4.306, 7.92, 18.507], [2.56, 2.444, 21.49], [3.074, 7.271, 15.954], [6.497, 2.341, 17.57], [3.564, 2.778, 18.182], [0.036, 2.434, 21.292], [5.275, 2.269, 19.154], [7.815, 5.937, 21.48], [6.509, 7.646, 19.731], [5.281, 2.45, 21.291], [6.697, 0.691, 21.772], [2.56, 9.442, 21.479], [-0.068, 9.525, 19.007], [5.323, 0.693, 23.239], [7.895, 0.64, 17.683], [5.576, 9.387, 19.112], [8.134, 7.684, 23.3], [5.381, 1.38, 14.818], [7.809, 2.443, 21.485], [2.884, 7.695, 23.297], [9.388, 7.813, 18.922], [4.031, 2.443, 22.876], [1.332, 7.558, 19.689], [1.444, 0.691, 21.772], [1.038, 2.528, 17.615], [2.884, 0.69, 23.298], [2.352, 4.502, 15.514], [0.032, 9.442, 21.286], [5.324, 7.692, 23.243], [8.197, 4.175, 13.801], [7.626, 4.064, 17.516], [2.883, 4.195, 23.307], [4.032, 5.942, 22.876], [10.246, 6.11, 19.228], [5.283, 9.437, 21.284], [5.856, 7.582, 15.336], [9.833, 10.23, 17.172], [6.211, 4.123, 19.594], [0.039, 5.937, 21.293], [2.078, 0.965, 15.995], [0.074, 0.686, 23.246], [7.806, 9.439, 21.49], [4.369, 8.339, 15.398], [-0.01, 8.584, 12.435], [1.159, 4.179, 19.624], [4.349, 9.748, 16.363], [10.351, 0.963, 15.485], [6.797, 9.521, 17.645], [8.178, 4.567, 15.687], [8.758, 6.687, 11.654], [9.045, 2.407, 17.394], [1.193, 4.668, 14.248], [3.366, 0.691, 14.33], [7.821, 2.34, 13.873], [0.393, 3.143, 14.366], [6.422, 5.646, 17.506]]}, "run_times": ["melt and quench of 2 cells with the learned potential PET-MAD, 64 runs (158 atoms): 2,080 to 5,128 s each on 4 vCPUs (AMD EPYC, Intel Xeon).", "r²SCAN relaxation, 128 runs (158 atoms): 125 to 677 s each on 16 vCPUs (AMD EPYC, Intel Xeon).", "HSE06 single point, 3 runs (158 atoms): 720 to 1,061 s each on 16 vCPUs (AMD EPYC)."]}